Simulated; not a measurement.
{"formula": "YCo3B2", "space_group": "P6/mmm", "property": "surface energy and work function", "of": {"face": "(1 0 -1 0)", "terminations": ["B, with 2 Co at 0.73 Å beneath it as cut", "YCo, with B at 1.45 Å beneath it as cut"]}, "method": {"name": "r²SCAN on a slab", "program": "dft", "known_error": "In our r²SCAN tests on four faces of Fe and Ni, work functions were 0.25 to 1.0 eV too low, and Fe's mean surface energy matched measurement; other magnets' are untested."}, "notes": ["Those differ slightly, which adds to the error of any difference between the runs, and can by itself fail a check.", "The slab was started in the crystal's magnetic order, and no other was tried at the face.", "The surface stress is rough: in our test on one face of a metal, it went from 0.8 to 1.9 N/m with the mesh and the thickness.", "The moments are sizes, for each element's outermost atoms, however deep those lie. Each is within a sphere whose radius is about 0.4 of its atom's shortest bond, so a change in that bond at the face changes the value by that alone.", "The cut breaks 27.0 Y–Co (2.91 to 2.92 Å), 20.3 Y–B (2.90 to 2.91 Å), 13.5 Co–B (2.07 Å) and 13.5 Co–Co (2.51 to 2.52 Å) bonds per nm², for the two new faces together.", "The slab's two sides differ, so its energy and stress are their means, and any pair of numbers is in the order of the terminations.", "The slab is bare and stoichiometric. A learned potential (PET-OMat) chose its cut and starting positions, from which r²SCAN relaxed it, with its middle held. A reconstruction may have been missed, and no other thickness was tried.", "The remaining notes are on the crystal's structure and ground state.", "r²SCAN puts the magnetic metals Cr, Fe and Co too low in energy beside many of their compounds, so one that has been made can seem unstable, most of all where that element is among its competing phases.", "r²SCAN can give a metal moments that are too large, or that the real one lacks, and can choose the wrong order."], "structure": {"cell": {"a": 5.032, "c": 2.942}, "sites": [["Y", "1a", 0, 0, 0], ["Co", "3g", 0.5, 0, 0.5], ["B", "2c", "1/3", "2/3", 0]], "relaxed_in": "r²SCAN", "starting_structure": "a measured one from the Crystallography Open Database", "slab": {"atoms": 48, "thickness_A": 17.4, "surface_cell": {"a": 5.03, "b": 5.88, "gamma": 90.0}}}, "values": {"mean_surface_energy_J_per_m2": 2.61, "work_function_eV": [5.34, 3.93], "mean_tensile_surface_stress_averaged_over_directions_N_per_m": 0.7, "outer_atoms_move_out_from_slab_middle_A": [{"B": -0.47}, {"Y": -0.13, "Co": 0.02}], "moment_within_spheres_of_topmost_atoms_μB": [{"Co": 0.27}, {"Co": 1.1}], "their_moment_within_spheres_in_the_crystal_μB": [{"Co": 0.62}, {"Co": 0.58}]}, "ground_state": {"method": "r²SCAN", "program": "dft", "energy_above_hull_meV_per_atom": 34, "magnetic_order": "antiferromagnetic"}, "notes_on_the_results": {"notes": ["Relaxing forms new B–B bonds of 1.83 Å, and doubles the face's cell."]}, "run_times": {"this_property": ["The learned potential PET-OMat, first guess at the structure, which DFT may not use (12 atoms): 8 s on 4 vCPUs (AMD EPYC).", "The learned potential PET-OMat, screening and relaxations of candidate slabs, 5 runs: from 45 s (at most 96 atoms, 1 face) to 3.9 min (at most 96 atoms, 10 faces) on 16 vCPUs, summing to 7.5 min.", "r²SCAN relaxation in a fixed cell, 3 runs (48 atoms, spin-polarised, cell with vacuum): from 2.4 min (40 k-points, 5 steps) to 8.0 min (40 k-points, 8 steps) on 16 vCPUs (AMD EPYC), summing to 16 min.", "r²SCAN single point (48 atoms, 110 k-points, spin-polarised, cell with vacuum): 24 min on 16 vCPUs (AMD EPYC).", "r²SCAN single point, 6 runs (spin-polarised): from 38 s (12 atoms, 1,771 k-points) to 6.1 min (48 atoms, 77 k-points, cell with vacuum) on 16 vCPUs (AMD EPYC), summing to 17 min.", "r²SCAN relaxation in a fixed cell (72 atoms, 35 k-points, spin-polarised, cell with vacuum, 10 steps): 3.6 h on 16 vCPUs (AMD EPYC).", "Together these used 75 vCPU-hours.", "These runs were for 4 cuts of its faces together."]}}